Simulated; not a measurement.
{"formula": "Ag2HgSnSe2S2", "space_group": "C2", "property": "Seebeck coefficient against doping and temperature", "of": {"carriers": "electrons"}, "method": {"name": "Boltzmann equation at a constant relaxation time, on HSE06's bands with spin–orbit coupling, as our own script fitted them to its levels and r²SCAN's", "program": "The DFT code and BoltzTraP2 26.3.1", "known_error": "In our tests on 16 doped crystals with gaps under 1 eV in r²SCAN, it missed 66 measured coefficients by 20 μV/K in the median, and nine in ten by under 70."}, "notes": ["BoltzTraP2 interpolated the bands from 404 k-points that symmetry leaves distinct, and misses further points near the edges by about 2 meV.", "Each mass is that of one parabolic band with as many electrons and the same conductivity or Seebeck coefficient. Those are of the electrons alone, and count the undoped crystal's own among them.", "The values without an axis are for grains of all orientations side by side. In so low a symmetry the axes are the conductivity's principal ones, which are found anew at each doping and temperature.", "While one sign of carrier conducts, the coefficient depends on how the relaxation time changes with energy, and not on its length. The second set of values has scattering in proportion to the density of states, which in doped crystals missed measurements by more, nearly always falling short, and sometimes had the wrong sign.", "The highest power factor is sought among the dopings of 10¹⁷ to 10²¹ per cm³ that give the coefficient the carriers' own sign, and leave the Fermi level within 0.5 eV of the gap.", "Doping only moves the Fermi level in the static crystal's bands, which is crude at 10²¹ per cm³. Phonon drag and polarons are left out, and whether the crystal can be so doped or so heated isn't calculated.", "The remaining notes are on the crystal's structure and ground state.", "r²SCAN+rVV10 puts Cu's and Ag's filled d levels too high, so such a compound's gap is typically 0.6 to 1.1 eV too narrow, and can close."], "caution": "Some of these results are doubtful; see the notes after them.", "values": {"net_doping_per_cm3": [1e+18, 1e+19, 1e+20, 1e+21], "seebeck_coefficient_microvolt_per_K": {"300 K": [-216, -76, -23, null], "600 K": [-309, -138, -47, null], "900 K": [-346, -188, -71, null]}, "seebeck_coefficient_with_scattering_by_density_of_states_microvolt_per_K": {"300 K": [-162, -37, -2, null], "600 K": [-246, -81, -6, null], "900 K": [-292, -120, -13, null]}, "seebeck_coefficient_by_axis_microvolt_per_K": {"best conducting": {"300 K": [-214, -75, -23, null], "600 K": [-308, -138, -46, null], "900 K": [-345, -187, -70, null]}, "second": {"300 K": [-215, -75, -24, null], "600 K": [-308, -137, -48, null], "900 K": [-344, -186, -74, null]}, "third": {"300 K": [-217, -77, -22, null], "600 K": [-312, -141, -45, null], "900 K": [-351, -191, -68, null]}}, "conductivity_over_relaxation_time_1e18_per_ohm_m_s": {"300 K": [0.23, 2.0, 12, null], "600 K": [0.2, 1.8, 12, null], "900 K": [0.2, 1.7, 11, null]}, "conductivity_over_relaxation_time_by_axis_1e18_per_ohm_m_s": {"best conducting": {"300 K": [0.24, 2.0, 12, null], "600 K": [0.21, 1.9, 12, null], "900 K": [0.21, 1.7, 12, null]}, "second": {"300 K": [0.24, 2.0, 12, null], "600 K": [0.21, 1.8, 12, null], "900 K": [0.2, 1.7, 11, null]}, "third": {"300 K": [0.21, 1.8, 12, null], "600 K": [0.19, 1.7, 12, null], "900 K": [0.19, 1.6, 11, null]}}, "undoped_seebeck_coefficient_microvolt_per_K": {"600 K": -443, "900 K": -289}, "undoped_seebeck_coefficient_with_scattering_by_density_of_states_microvolt_per_K": {"600 K": -610, "900 K": -394}, "undoped_seebeck_coefficient_by_axis_microvolt_per_K": {"best conducting": {"600 K": -444, "900 K": -286}, "second": {"600 K": -422, "900 K": -278}, "third": {"600 K": -465, "900 K": -305}}, "undoped_conductivity_over_relaxation_time_1e18_per_ohm_m_s": {"600 K": 0.0031, "900 K": 0.066}, "undoped_conductivity_over_relaxation_time_by_axis_1e18_per_ohm_m_s": {"best conducting": {"600 K": 0.0032, "900 K": 0.069}, "second": {"600 K": 0.0032, "900 K": 0.068}, "third": {"600 K": 0.0028, "900 K": 0.062}}, "undoped_carriers_of_each_sign_per_cm3": {"600 K": 1.3e+16, "900 K": 3.1e+17}, "fermi_level_above_the_conduction_band_bottom_eV": {"300 K": [0.01, 0.13, 0.47, null], "600 K": [-0.05, 0.11, 0.46, null], "900 K": [-0.13, 0.07, 0.44, null]}, "conductivity_mass_in_electron_masses": {"300 K": [0.12, 0.14, 0.24, null], "600 K": [0.14, 0.15, 0.24, null], "900 K": [0.16, 0.17, 0.25, null]}, "seebeck_mass_in_electron_masses": {"300 K": [0.11, 0.12, 0.17, null], "600 K": [0.12, 0.13, 0.17, null], "900 K": [0.13, 0.13, 0.17, null]}, "highest_power_factor_over_relaxation_time_1e10_W_per_m_K2_s": {"300 K": 1.2, "600 K": 3.5, "900 K": 6.4}, "doping_at_that_power_factor_per_cm3": {"300 K": 3e+18, "600 K": 1e+19, "900 K": 3e+19}, "seebeck_coefficient_at_that_power_factor_microvolt_per_K": {"300 K": -134, "600 K": -129, "900 K": -130}, "gap_of_these_bands_eV": 0.74}, "structure": {"cell": {"a": 13.379, "b": 5.81, "c": 5.873, "beta": 115.6}, "sites": [["Ag", "4c", 0.2463, 0, 0.2898], ["Hg", "2a", 0, 0.5577, 0], ["Sn", "2b", 0, 0.0416, 0.5], ["Se", "4c", 0.1335, 0.7855, 0.8565], ["S", "4c", 0.1155, 0.2673, 0.3618]], "relaxed_in": "r²SCAN+rVV10", "starting_structure": "a calculated one from the Open Quantum Materials Database"}, "ground_state": {"method": "r²SCAN+rVV10", "program": "dft", "energy_above_hull_meV_per_atom": 29, "magnetic_order": "none"}, "notes_on_the_results": {"notes": ["The bands are r²SCAN's, corrected by a fit to HSE06's own levels at 56 k-points. Near the edges the fit misses a point that is left out of it by about 8 meV, on average.", "The bands have a gap of 0.74 eV, against a gap of 0.21 eV in r²SCAN with spin–orbit coupling. HSE06 was made self-consistent on a thin k-mesh, which can widen a narrow gap by about 0.05 eV.", "Within 0.3 eV of their bottom, the conduction bands have minima at Γ (one valley). Near the valence band's top the fit misses one of HSE06's own levels by 42 meV.", "The undoped crystal's own electrons and holes change the coefficient by 10 μV/K or more up to 10¹⁸ per cm³ at 900 K, and the second set's often at heavier doping and lower temperature too. Those values hang on the gap, and on giving electrons and holes the same relaxation time.", "The undoped values hang on the gap, and the coefficient above all on the assumption that electrons and holes have the same relaxation time. At 600 K they hold only for a perfect crystal, since a real one's defects can outnumber so few carriers. At 300 K the gap is too wide for the sums to give them.", "A null Seebeck coefficient at one doping is where the Fermi level would lie over 0.5 eV beyond the gap, which wasn't calculated."]}, "run_times": {"this_property": ["r²SCAN single point, 2 runs (8 atoms): 10 s (48 k-points) and 22 s (200 k-points) on 4 vCPUs (AMD EPYC).", "r²SCAN single point with band energies (8 atoms, 128 k-points, bands at 194 k-points): 18 s on 16 vCPUs (AMD EPYC).", "r²SCAN single point with band energies, 2 runs (8 atoms, 128 k-points, bands at 5 k-points): 17 to 18 s each on 4 vCPUs (AMD EPYC).", "r²SCAN+SOC single point with band energies, 8 runs (8 atoms, 96 k-points): from 19 s (bands at 7 k-points) to 43 s (bands at 83 k-points) on 16 vCPUs (AMD EPYC), summing to 4.2 min.", "Gaussian-process model of a hybrid's correction to the bands, 4 runs: 2 s each on 4 vCPUs (AMD EPYC), summing to 8 s.", "HSE06+SOC single point with band energies, 3 runs (8 atoms, 16 k-points, light settings): from 2.9 min (bands at 19 k-points) to 3.6 min (bands at 15 k-points) on 16 vCPUs (AMD EPYC), summing to 9.6 min.", "BoltzTraP2, band interpolation and Boltzmann transport (8 atoms, 8 bands, 404 irreducible k-points): 20 s on 4 vCPUs (AMD EPYC).", "BoltzTraP2, band interpolation and search for valleys (8 atoms, 8 bands, 404 irreducible k-points): 19 s on 4 vCPUs (AMD EPYC).", "Together these used 3.9 vCPU-hours."]}}